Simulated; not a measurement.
{"property": "core-level binding energies and their shifts (XPS)", "surface": "bare hexagonal La₂O₃(0001)", "species": "EtSH (ethanethiol), adsorbed whole. Its S is bonded to 1 La of the surface.", "structure_from": "r²SCAN+rVV10 in our DFT code relaxed it, after a search with a learned potential. It's the lowest structure found in which the adsorbate stays whole, but the search also met a lower product of a reaction. In that functional it lies at -0.61 eV from the clean slab and the free adsorbate.", "series": ["Core levels after adsorption of EtSH on bare oxides, changing the oxide", "Core levels after adsorption of EtSH on hexagonal La₂O₃(0001), changing how the surface is ended"], "slab": "The slab was cut from the bulk crystal, with 2 layers of five planes, of which the lowest is held. Its back is bare and relaxed. Here its cell has 54 O, 36 La, 2 C, S and 6 H in all, on 1.20 nm², which makes 0.83 of the added species per nm².", "definition": "A binding energy is the energy that takes one electron out of that atom's core shell, with the other electrons relaxed and the nuclei held, as in the main line of an X-ray photoelectron spectrum (XPS). It counts from the clean face's vacuum level, with the substrate's own lines held where they are on the clean face, as spectra are aligned in practice. A measured spectrum counts from the sample's Fermi level, and so lies several eV lower, so it's the distances between the lines here, the substrate's included, that compare with one. A shift is this line less the other, so that a positive one is a higher binding energy. Its initial-state part is the change in the depth of the shell's Kohn–Sham level without a hole, and its final-state part is the rest, which is negative where the hole is better screened. Satellites, multiplets and vibrations are left out.", "method": "Plane-wave PAW DFT in VASP 6.6.1, in r²SCAN, HSE06 and PBEsol, all on that one structure, with a cutoff of 450 eV, real-space projectors, Gaussian smearing of 0.05 eV, the Γ point, and the Coulomb kernel cut off across the vacuum. The PAW files are O, La, C, S_GW and H. Each energy is the difference of two self-consistent total energies, with and without the hole (ΔSCF). The hole is spherical and has no spin, and the rest of the core is frozen. The runs have no spin. The electron leaves the slab. Our own classical correction turns the thin slab, with a hole in every cell, into a thick solid with one hole. It treats the hole as a charge in a layered dielectric (after Komsa and Pasquarello, Phys. Rev. Lett. 110, 095505, 2013), whose permittivity is the slab's own answer to a field in r²SCAN. With a hole the bands' fillings are held, with few or no empty bands, so VASP's warnings of too few bands and of their order are expected. The energy is minimised until a step gains under 3 meV, or for at most 16 steps (twice, if those still gain over 30), in PBEsol from the ground state's orbitals, and then in each other functional from the last one's. That aims at the state which grows out of the ground state, though where the hole pulls an empty level down, electrons can drift into it. Charges are Bader's, from critic2, and count the hole's own. They're only a rough guide to a shift, since a hole makes its atom's basin swell, and the border between two atoms of one element moves easily. So a species' gain of Bader electrons overstates what the hole draws from the slab, most of all where its atom is bonded to the surface. A bond here is a distance within about 0.4 Å of the sum of two covalent radii.", "scale": "The calculation gives only differences, so each functional is made to match one measured line of each element, which no shift depends on: S 2p3/2 at 170.2 eV in H2S gas (as given by Jolly, 1980); C 1s at 290.84 eV in CH4 gas (as given by Wang and Chong, 2025); O 1s at 539.9 eV in H2O gas (as given by Ozaki et al., 2016).", "known_errors": "Our lab check was on OH, water and small molecules on oxides, half of them on TiO₂. r²SCAN missed 14 measured shifts between two lines of one element in one sample by 0.30 eV on average, or 11% of their mean size (HSE06 by 0.31 eV and PBEsol by 0.29 eV), and by 1.1 at most, and had the right sign in 14 of the 14 of 0.2 eV or more. It missed 4 distances between lines of unlike elements by 0.34 eV on average, or 0.16% (HSE06 by 0.26 eV and PBEsol by 0.53 eV), and by 0.5 at most. That met our own marks. It had no case like this one, with such a species on this sort of substrate, so these values' errors may be larger. On the molecules by which we chose the PAW files, r²SCAN's shifts differed on average from those of all-electron PySCF, whose whole core relaxes, by 0.29 eV for S (6%; 6 molecules; 0.05 eV in the final-state part alone), 0.05 eV for C (1%; 10 molecules; 0.03 eV in the final-state part alone) and 0.03 eV for O (2%; 8 molecules; 0.05 eV in the final-state part alone). In tests on a few insulators and semiconductors, a line moved by 0.03 eV on average and 0.16 at most with the holes twice as far apart, at the same coverage (21 holes, in PBEsol); by 0.03 eV on average and 0.10 at most with a thicker slab (9 holes, in PBEsol); by 0.01 eV on average and 0.08 at most with a finer k-mesh (15 holes, in PBEsol); by 0.03 eV on average and 0.13 at most with a cutoff of 600 eV and exact projectors (9 holes, in r²SCAN). Between our thin slabs of one compound, the distance of the substrate's own lines from each other varies by up to about 0.4 eV (0.7 in SrTiO₃). No shift of a surface species from a free molecule was checked against measurements, and such a one also has the error of the face's vacuum level. The lines are for this coverage, and include the field of the species in the other cells. In three PBEsol tests outside metals, a quarter of the coverage moved a line by 0.14 to 0.37 eV, or 14 to 27% of the species' change to the vacuum level. A line also depends on its structure: bonds 0.02 Å shorter moved one molecule's Hf 4f by 0.22 eV.", "not_calculated": "La's line, which charge transfer splits in two.", "substrate": {"about": "Its own lines are of a hole on one atom near the clean slab's middle, which is only 5 Å under its outermost atoms, moved by their initial-state shifts to the mean of that element's atoms there.", "doubt": "The energy of the hole in O was slow to settle, so such a line, and the shifts from it, are less sure.", "binding_energy_eV": {"O 1s": {"r²SCAN": 533.14, "HSE06": 533.09, "PBEsol": 533.43}}, "electronic_permittivity_in_the_slab's_middle_in_r²SCAN": 4.4, "change_of_the_vacuum_level_from_the_clean_face's_in_r²SCAN_eV": -0.21}, "lines": [{"line": "S 2p3/2", "atom": "S1", "which_is": "S in EtSH, bonded to H and C, and to La of the surface", "atoms_like_it_with_itself": 1, "bond_lengths_ang": {"H": [1.34], "C": [1.83], "surface La": [3.2]}, "height_over_the_clean_face's_outermost_heavy_atom_ang": 2.7, "doubt": "Its energy was slow to settle, as La₂O₃'s is without a hole too, and so is a little less sure.", "binding_energy_eV": {"r²SCAN": 168.52, "HSE06": 168.59, "PBEsol": 168.5}, "shifts": [{"from": "free EtSH's S bonded to H and C", "eV": {"r²SCAN": -0.65, "HSE06": -0.6, "PBEsol": -0.72}, "initial-state_part_in_r²SCAN_eV": 0.62, "final-state_part_in_r²SCAN_eV": -1.27}], "in_r²SCAN": {"bader_charge_without_and_with_the_hole_e": [-0.04, -0.03], "species'_gain_of_bader_electrons_with_the_hole": 0.13, "correction_for_the_hole's_images_already_included_eV": 3.3}}, {"line": "C 1s", "atom": "C2", "which_is": "C in EtSH, bonded to 2 H, C and S", "atoms_like_it_with_itself": 1, "bond_lengths_ang": {"H": [1.09, 1.09], "C": [1.52], "S": [1.83]}, "height_over_the_clean_face's_outermost_heavy_atom_ang": 2.7, "doubt": "Its energy was slow to settle, as La₂O₃'s is without a hole too, and so is a little less sure.", "binding_energy_eV": {"r²SCAN": 290.64, "HSE06": 290.71, "PBEsol": 290.59}, "shifts": [{"from": "free EtSH's C bonded to 2 H, C and S", "eV": {"r²SCAN": -0.9, "HSE06": -0.84, "PBEsol": -0.99}, "initial-state_part_in_r²SCAN_eV": 0.34, "final-state_part_in_r²SCAN_eV": -1.24}], "in_r²SCAN": {"bader_charge_without_and_with_the_hole_e": [-0.08, -1.05], "species'_gain_of_bader_electrons_with_the_hole": 0.12, "correction_for_the_hole's_images_already_included_eV": 3.32}}, {"line": "C 1s", "atom": "C3", "which_is": "C in EtSH, bonded to 3 H and C", "atoms_like_it_with_itself": 1, "bond_lengths_ang": {"H": [1.09, 1.09, 1.09], "C": [1.52]}, "height_over_the_clean_face's_outermost_heavy_atom_ang": 3.0, "doubt": "Its energy was slow to settle, as La₂O₃'s is without a hole too, and so is a little less sure.", "binding_energy_eV": {"r²SCAN": 290.07, "HSE06": 290.11, "PBEsol": 290.0}, "shifts": [{"from": "free EtSH's C bonded to 3 H and C", "eV": {"r²SCAN": -0.83, "HSE06": -0.8, "PBEsol": -0.91}, "initial-state_part_in_r²SCAN_eV": 0.29, "final-state_part_in_r²SCAN_eV": -1.12}], "in_r²SCAN": {"bader_charge_without_and_with_the_hole_e": [0.03, -1.12], "species'_gain_of_bader_electrons_with_the_hole": 0.1, "correction_for_the_hole's_images_already_included_eV": 3.36}}], "agreement_of_the_functionals": {"shifts_whose_sign_they_agree_on": 3, "shifts_whose_sign_they_disagree_on": 0, "their_mean_span": "0.13 eV, or 16% of the shifts' mean size"}, "structure": {"about": "In Å, with z along the outward normal. The atoms with lines are numbered, and the rest of the species and the slab's nearest atoms follow.", "cell_ang": [[11.786, 0.0, 0.0], [-5.893, 10.207, 0.0], [0.0, 0.0, 25.0]], "atoms": ["S1 0.00 0.00 0.00", "C2 -1.57 -0.93 0.10", "C3 -1.28 -2.40 0.34", "H -2.21 -2.97 0.30", "H -0.59 -2.78 -0.43", "H -0.82 -2.56 1.31", "H -2.11 -0.79 -0.84", "H -2.17 -0.51 0.91", "H -0.54 1.23 0.01", "O 0.09 -2.11 -2.73", "O -3.84 -2.07 -2.61", "O -1.90 1.34 -2.64", "La -3.85 0.19 -3.27", "La -1.90 -3.22 -3.27", "La 0.09 0.19 -3.20"]}, "run_times": ["the ground state of a slab in VASP, in PBEsol and then r²SCAN and then HSE06, with its answer to a field (99 atoms): 3,916 s on 16 vCPUs (AMD EPYC).", "a core hole of a slab in VASP, in PBEsol and then r²SCAN and then HSE06, 3 runs (99 atoms): 2,341 to 3,814 s each on 16 vCPUs (AMD EPYC, Intel Xeon)."]}